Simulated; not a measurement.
{"formula": "Al4CO4", "space_group": "Cmc2_1", "property": "point defect", "of": {"defect": "Mg on Al's site", "site": ["Al", "4a", 0, 0.0619, 0]}, "method": {"name": "HSE06 supercell at one k-point, with the atoms held where r²SCAN left them after a search in PBEsol, and corrected for its size", "program": "VASP 6.6.1, with our DFT code for the band gap and the permittivities, and pydefect 0.10.1 for the correction", "known_error": "Only two deep acceptors' levels were checked, which were 0.06 and 0.13 eV deeper than measured; it binds localised holes less deeply than our study in r²SCAN, by up to 2 eV in the widest gaps."}, "notes": ["This Mg has no valence electron left to give once the defect's charge is −1, so at +1 the further holes are on the host's atoms, some of which may have formed a new bond. Only the nearest neighbours are listed, so longer bonds may be left out.", "The remaining notes are on the crystal's structure and ground state.", "The gap in r²SCAN is typically 20 to 30% too narrow, by our tests."], "caution": "Some of these results are doubtful; see the notes after them.", "structure": {"cell": {"a": 5.738, "b": 8.539, "c": 9.095}, "sites": [["Al", "4a", 0, 0.0619, 0], ["Al", "4a", 0, 0.3986, 0.0804], ["Al", "8b", 0.2288, 0.3359, 0.7904], ["C", "4a", 0, 0.1952, 0.1747], ["O", "4a", 0, 0.1952, 0.8448], ["O", "4a", 0, 0.4418, 0.7008], ["O", "8b", 0.2449, 0.0652, 0.4661]], "relaxed_in": "r²SCAN", "starting_structure": "a measured one from the Crystallography Open Database"}, "values": {"host_band_gap_eV": 5.18, "stable_charges": [1, 0, -1], "further_charges_may_be_stable": true, "transition_levels": [{"charges": "+1/0", "above_valence_band_eV": 0.21, "below_conduction_band_eV": 4.98}, {"charges": "0/-1", "above_valence_band_eV": 2.05, "below_conduction_band_eV": 3.14}]}, "ground_state": {"method": "r²SCAN", "program": "our DFT code", "energy_above_hull_meV_per_atom": 0, "magnetic_order": "none"}, "notes_on_the_results": {"notes": ["Charges from +1 to −1 were calculated, in a supercell of 72 atoms whose images lie 10.3 Å apart. There, at one mean-value k-point, away from Γ, VASP relaxed ten defect structures with PBEsol, and then, with r²SCAN, the best at each charge that the defect held. A relaxation stops, often at its first step in the second functional, once it is predicted to gain under 4 meV more in the first or 8 meV in the second, and that gain is counted. One that runs out of steps may have up to 50 meV left. The size correction (after Kumagai and Oba) uses a static permittivity of 5.7 to 6.3 by axis. Of three sites it is on the one that is lowest at a charge of −1, by 0.02 and 0.20 eV in PBEsol. Its other charges were started only there, and on another site its levels may differ.", "VASP then ran HSE06 on four of the defect's structures and on the perfect cell, with the atoms held. Those are the states that were stable in r²SCAN or might become so, and the hybrid hasn't tested any other charge. The valence-band top is the perfect cell's highest level, moved by r²SCAN's step from its k-point to the true top, and the gap of 5.2 eV is HSE06's by our DFT code.", "As the Fermi level rises through the gap, the defect's charge goes from +1 to 0, then −1. (+1/0) lies 0.21 eV above the valence-band top and 4.98 eV below the conduction-band bottom. (0/−1) lies 2.05 eV above the valence-band top and 3.14 eV below the conduction-band bottom.", "Counting from the valence-band top, the study from r²SCAN's energies, in the same gap, has (0/−1) at 2.60 eV. That study's energy at a charge of 0 isn't plain r²SCAN's, whose self-interaction tends to spread a carrier. The trapped hole's energy is taken from its orbital, as calculated in the same structure without that carrier.", "At a charge of −1, it has 3 O at 1.93 to 1.96 Å and 1 C at 2.12 Å, where Al had 3 O at 1.81 Å and 1 C at 1.96 Å. At a charge of 0, with one unpaired electron and 73% of the atoms' spin on one C, it has 3 O at 1.90 Å and 1 C at 2.27 Å, where Al had 3 O at 1.81 Å and 1 C at 1.96 Å. At a charge of +1, it has 3 O at 1.87 to 1.91 Å, where Al had 3 O at 1.81 Å and 1 C at 1.96 Å, and one C atom has moved 1.0 Å away from the defect's site.", "With self-interaction taken out, the study in r²SCAN traps a hole 2.60 eV from the valence-band top, at a charge of 0. Methods can differ by half an eV or more on such a carrier, even on one structure.", "No starting structure put a second hole into the first one's distortion, so a state with two may lie lower than any here, which would deepen its level or add one.", "In the study in r²SCAN, the last hole at a charge of +1 is bound hardly more deeply, if at all, than one that traps itself in the perfect crystal, which gains 0.84 eV with its self-interaction avoided. So it may belong or pass to the host, and that charge may not be stable. HSE06 often makes so wide a gap too narrow, by a few tenths of an eV or, in the widest, by over 2 eV, so levels may lie further from one edge or both than is given, and one just inside the true gap may be missed."]}, "run_times": {"this_property": ["Our DFT code, r²SCAN single point (18 atoms, 48 k-points): 21 s on 4 vCPUs (Intel Xeon).", "Our DFT code, HSE06 single point with band energies (18 atoms, 32 k-points, bands at 2 k-points): 55 s on 16 vCPUs (Intel Xeon).", "Our DFT code, r²SCAN single point with band energies (18 atoms, 108 k-points, bands at 4 k-points): 9 s on 4 vCPUs (AMD EPYC).", "Our DFT code, r²SCAN DFPT Γ-point phonons, permittivity and Born charges with their ground state (18 atoms, 48 k-points, further k-points of its own for the field's response): 18 s on 16 vCPUs (AMD EPYC).", "pydefect, finite-size charge corrections, 18 runs: 2 to 3 s each on 4 vCPUs (AMD EPYC), summing to 50 s.", "Its runs, timed or not, include those on the perfect crystal, and the semilocal search for the defect's structures."]}}